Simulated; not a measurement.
{"formula": "FeNiIrZn", "space_group": "I-4m2", "property": "magnetic moments under pressure", "method": {"name": "r²SCAN, from cells of slightly less and more volume with the shape and atoms relaxed, at 0 K", "program": "dft", "known_error": "In our tests of r²SCAN on three strongly magnetic metals, the net moment's fall with pressure was within 12% of the measured one in two of them, but three times too small in YFe₂, and in 29 crystals whose d ln m/d ln V was 1 or more, another meta-GGA found no magnetic order in half, and typically differed by a factor of two in the rest."}, "notes": ["The values leave out spin–orbit coupling.", "The remaining notes are on the crystal's structure and ground state.", "r²SCAN puts the magnetic metals Cr, Fe and Co too low in energy beside many of their compounds, so one that has been made can seem unstable, most of all where that element is among its competing phases.", "r²SCAN can give a metal moments that are too large, or that the real one lacks, and can choose the wrong order."], "values": {"log_moment_slope_with_log_volume": 0.62, "hydrostatic_bulk_modulus_GPa": 206}, "structure": {"cell": {"a": 3.976, "c": 6.396}, "sites": [["Fe", "2a", 0, 0, 0], ["Ni", "2c", 0, 0.5, 0.25], ["Ir", "2d", 0, 0.5, 0.75], ["Zn", "2b", 0, 0, 0.5]], "relaxed_in": "r²SCAN", "starting_structure": "a calculated one from the Alexandria database"}, "ground_state": {"method": "r²SCAN", "program": "dft", "energy_above_hull_meV_per_atom": 10, "magnetic_order": "ferromagnetic"}, "notes_on_the_results": {"notes": ["With 2% less and more volume (steps of 0.02 in ln V), and the shape and atoms relaxed, in the same magnetic order, the pressure changes by +4.33 and −3.91 GPa, which is a bulk modulus of 206 GPa. Each 1% of volume changes a by 0.49% and c by 0.03%.", "The integral of the spin density's size, which is 1.22 μB per atom, changes by −1.20% when squeezed and by +1.29% when stretched, so d ln m/d ln V is 0.62. The net moment changes by −0.045 and +0.049 μB per formula unit."]}, "run_times": {"this_property": ["r²SCAN relaxation in a fixed cell, 7 runs (4 atoms, 17×17×17 k-mesh, spin-polarised, 1 step): 10 to 39 s each on 16 vCPUs, summing to 2.8 min."]}}